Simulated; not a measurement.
{"molecule": "MoO2(NH2)2", "what": "The cross section and rate for the ionisation of diamidodioxomolybdenum by electrons, with its polarisability, in the gas", "formula": "H4MoN2O2", "ligands": {"NH2": "amido"}, "about": "Each species is calculated as one molecule in vacuum, in its lowest form found. Molecules are chosen to fill series, and some have never been made.", "series": ["The ions of MO2(NH2)2, in the gas", "The ions of MoO2X2, in the gas", "The ions of MoOₙ(NH2)2, in the gas", "The ions of MoO2(NH2)ₙ, in the gas"], "method": {"structure": "The lowest form found of the neutral, a singlet, from starts that the learned potential OrbMol-v2 proposed. It was relaxed in ωB97X-D3(BJ), in PySCF.", "cross_section": "The binary-encounter-Bethe (BEB) model of Kim and Rudd (Phys. Rev. A 50, 3954), a formula with no fitted constant, on the binding and kinetic energies of Hartree–Fock orbitals from PySCF 2.15.1. Those are in def2-TZVP. The level with the largest share (100%) of the orbital that ωB97X-D3(BJ)'s ion lacks is moved to ωB97M-V's vertical ionisation energy, as is any that lies above that, and the others keep Hartree–Fock's energies, which are often too deep. The rates depend strongly on those levels, so they're rougher than the peak. It's the total over all the ions that a collision gives, but leaves out excitation followed by autoionisation. Orbitals of like energies are listed together. Atoms beyond Ne have that basis uncontracted, and SBKJC core potentials, after Huo and Kim (Chem. Phys. Lett. 319, 576). Ionisation from those cores is left out.", "on_G₀W₀'s_levels": "The same sum, on ωB97X-D3(BJ)'s orbitals in that basis, with their binding energies from PySCF's G₀W₀ (density-fitted, by analytic continuation), and with no level moved. Each estimates a band of the photoelectron spectrum, without spin–orbit coupling, though beyond about 20 eV a real band often breaks up into satellites. Levels that DFT puts deeper than 40 eV only keep DFT's energies, and are marked so. A level's make-up is Löwdin's, in the free atoms' orbitals.", "dipole_and_polarisability": "ωB97M-V without its VV10 term, in PySCF, with all electrons in x2c-TZVPPall and diffuse functions. The polarisability is the electronic part alone, from the dipole in small static fields."}, "checks_against_measurements": ["On 1 measured peak cross section of a transition metal's compound, BEB on Hartree–Fock's levels is off by 0.30 Å² (2.0%), but that is too few to judge. BEB on G₀W₀'s levels is off by 9.7%.", "The rates, and the cross sections away from the peak, aren't checked.", "On 23 measured first photoelectron bands of transition metals' compounds (mostly closed shells), G₀W₀ is off by a mean of 0.25 eV (2.6%) and at most 0.7 eV, which passes the limit of 5% that was set beforehand. Their deeper levels aren't checked.", "On 16 measured polarisabilities (of hydrides, halides, three metallocenes and OsO4), ωB97M-V is off by a mean of 0.31 Å³ (3.6%), which passes the limit of 6% that was set beforehand, as do its trends. It had no case like this one, so this counts as unchecked."], "doubts": ["Some of these results are doubtful; see the notes after them."], "vertical_ionisation_energy_eV": {"ωB97M-V": 9.83, "PBE0-D3(BJ)": 9.58, "r²SCAN-D4": 9.41, "B2GP-PLYP-D3(BJ)": 9.74, "CCSD(T)": 9.69}, "Hartree–Fock_orbitals_[binding_eV,kinetic_eV,electrons]": [[11.1, 44.6, 2, "moved to the ionisation energy"], [12.3, 46.9, 2], [12.9, 63.4, 2], [13.2, 52.2, 2], [14.6, 54.0, 4], [15.7, 48.1, 2], [15.9, 63.0, 2], [16.8, 46.2, 2], [17.1, 50.9, 2], [18.8, 36.0, 4], [31.0, 51.3, 4], [33.6, 82.3, 4], [54.9, 50.2, 6], [86.2, 33.1, 2], [423.7, 601.8, 4], [560.0, 794.6, 4]], "BEB_cross_section_Å²": {"10 eV": 0.0176, "12 eV": 0.246, "15 eV": 0.96, "20 eV": 3.04, "30 eV": 6.55, "50 eV": 9.86, "70 eV": 11.0, "100 eV": 11.1, "200 eV": 9.46, "500 eV": 5.86, "1000 eV": 3.63}, "its_peak": {"eV": 90, "Å²": 11.2}, "BEB_rate_coefficient_for_Maxwellian_electrons_m³_per_s": {"kT = 2 eV": {"value": 1.6e-16, "with_the_methods'_highest_and_lowest_ionisation_energies": [1.6e-16, 2e-16]}, "kT = 3 eV": {"value": 1.5e-15, "with_the_methods'_highest_and_lowest_ionisation_energies": [1.5e-15, 1.7e-15]}, "kT = 5 eV": {"value": 1.1e-14, "with_the_methods'_highest_and_lowest_ionisation_energies": [1.1e-14, 1.2e-14]}, "kT = 10 eV": {"value": 6.5e-14, "with_the_methods'_highest_and_lowest_ionisation_energies": [6.5e-14, 6.6e-14]}}, "on_G₀W₀'s_levels": {"G₀W₀_levels_[binding_eV,kinetic_eV,electrons,make-up]": [[9.9, 46.3, 2, "91% N 2p"], [10.9, 50.6, 2, "54% N 2p, 41% O 2p"], [11.1, 66.0, 2, "98% O 2p"], [11.9, 54.4, 2, "69% O 2p, 23% N 2p"], [12.8, 55.1, 2, "47% O 2p, 30% N 2p"], [13.1, 55.3, 2, "61% O 2p, 30% Mo 4d"], [13.7, 49.3, 2, "37% O 2p, 32% N 2p"], [13.7, 63.9, 2, "61% O 2p, 24% Mo 4d"], [14.9, 49.1, 4, "42% N 2p, 30% Mo 4d"], [17.3, 36.6, 4, "62% N 2p, 28% H 1s"], [26.7, 52.2, 4, "62% N 2s, 29% H 1s"], [27.8, 83.8, 4, "82% O 2s"], [48.2, 49.9, 6, "94% Mo 4p", "DFT's"], [75.1, 33.2, 2, "95% Mo 4s", "DFT's"], [392.3, 601.4, 4, "100% N 1s", "DFT's"], [523.3, 793.9, 4, "100% O 1s", "DFT's"]], "BEB_cross_section_Å²": {"10 eV": 0.0136, "12 eV": 0.392, "15 eV": 1.68, "20 eV": 4.47, "30 eV": 8.46, "50 eV": 12.1, "70 eV": 13.2, "100 eV": 13.2, "200 eV": 11.1, "500 eV": 6.76, "1000 eV": 4.17}, "its_peak": {"eV": 85, "Å²": 13.3}, "BEB_rate_coefficient_for_Maxwellian_electrons_m³_per_s": {"kT = 2 eV": 2.6e-16, "kT = 3 eV": 2.3e-15, "kT = 5 eV": 1.6e-14, "kT = 10 eV": 8.5e-14}, "agreement": "Its first level, at 9.87 eV, is within 1% of ωB97M-V's vertical ionisation energy. Its peak is 19% above that on Hartree–Fock's levels, and its rate at kT = 3 eV is 54% above theirs."}, "in_ωB97M-V": {"dipole_moment_D": 3.83, "mean_polarisability_Å³": 9.57}, "atoms_in_ωB97X-D3(BJ)_Å": "Mo 0.000 0.000 0.000; O 1.033 -0.649 1.152; O 0.526 -0.215 -1.579; N -0.137 1.902 0.324; H -0.260 2.586 -0.406; H 0.037 2.332 1.219; N -1.717 -0.872 0.181; H -2.339 -1.051 -0.592; H -2.035 -1.313 1.031", "notes_on_the_results": {"doubts": ["In the reference determinant of B2GP-PLYP-D3(BJ), MoO2(NH2)2⁺ at the neutral's structure is a mixture of spins (⟨S²⟩ is 0.97, against 0.75 for a pure doublet), which makes B2GP-PLYP-D3(BJ) less sure."]}, "run_times": ["ωB97X-D3(BJ) relaxations of a neutral species, with its vibrations, and its single points in four functionals and with spin–orbit coupling, and its ions at that structure, its Hartree–Fock orbitals and its dipole in small fields, in PySCF (9 atoms): 532 s on 4 vCPUs (AMD EPYC).", "ωB97X-D3(BJ) single points of a neutral and its cation, with the neutral's Hartree–Fock orbitals and G0W0 levels, in PySCF (9 atoms): 43 s on 4 vCPUs (Intel Xeon)."]}